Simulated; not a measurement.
{"formula": "NaMg(SO4)F·2H2O", "space_group": "P2_1/m", "property": "electronic permittivity and Born charges", "method": {"name": "HSE06 perturbation theory, with the ions held, on the structure from r²SCAN", "program": "dft", "known_error": "In our tests of HSE06 on 19 crystals without moments, the electronic permittivity was typically 2% from the measured one, and at worst 35% too low, but no tested crystal was molecular or hydrogen-bonded."}, "notes": ["The indices and the reflectance, at normal incidence, hold well below the gap and above the vibrations, and the polarisability is by Clausius and Mossotti's relation. A single permittivity is a mean over directions, and the single index and the reflectance follow from the mean electronic permittivity. The principal indices are listed lowest first, and the birefringence is their spread.", "Tensors have x along a and y in the plane of a and b, and a Born tensor is that of the atom at its site's listed position, with a row for each direction of the field. An element's sites are numbered in the structure's order.", "The structure's stability wasn't tested in HSE06.", "The remaining notes are on the crystal's structure and ground state.", "The gap in r²SCAN is typically 20 to 30% too narrow, by our tests."], "values": {"electronic_permittivity": 2.19, "refractive_index": 1.48, "principal_refractive_indices": [1.469, 1.479, 1.491], "birefringence": 0.022, "reflectance_below_the_gap": 0.037, "electronic_polarisability_Å3_per_formula_unit": 9.15, "electronic_permittivity_tensor": [[2.2, 0, -0.03], [0, 2.19, 0], [-0.03, 0, 2.18]], "born_charges_e": [{"site": "Na", "mean": 1.15, "tensor": [[1.11, 0, 0.06], [0, 1.18, 0], [0.04, 0, 1.18]]}, {"site": "Mg", "mean": 2.09, "tensor": [[1.98, -0.13, -0.07], [-0.27, 2.05, 0.28], [-0.18, 0.11, 2.24]]}, {"site": "H1", "mean": 0.57, "tensor": [[0.47, -0.12, -0.2], [-0.09, 0.57, 0.3], [-0.16, 0.32, 0.66]]}, {"site": "H2", "mean": 0.6, "tensor": [[0.74, 0.37, 0.17], [0.3, 0.73, 0.11], [0.12, 0.06, 0.32]]}, {"site": "S", "mean": 3.36, "tensor": [[3.65, 0, -0.31], [0, 3.19, 0], [-0.23, 0, 3.24]]}, {"site": "O1", "mean": -1.28, "tensor": [[-1.52, 0, -0.52], [0, -0.91, 0], [-0.47, 0, -1.41]]}, {"site": "O2", "mean": -1.64, "tensor": [[-2.24, 0, 0.56], [0, -1.29, 0], [0.55, 0, -1.4]]}, {"site": "O3", "mean": -1.42, "tensor": [[-1.13, -0.18, 0.22], [-0.14, -1.71, 0.63], [0.2, 0.56, -1.42]]}, {"site": "O4", "mean": -1.05, "tensor": [[-1.08, 0.2, -0.07], [0.13, -1.07, -0.1], [-0.05, -0.15, -1.0]]}, {"site": "F", "mean": -1.08, "tensor": [[-0.97, 0, 0.04], [0, -1.28, 0], [0.08, 0, -0.98]]}]}, "measured": ["Measured: refractive index 1.476 (uklonskovite, at 589 nm, least principal value).", "Measured: refractive index 1.5 (uklonskovite, at 589 nm, greatest principal value)."], "structure": {"cell": {"a": 5.687, "b": 7.201, "c": 7.171, "beta": 113.2}, "sites": [["Na", "2e", 0.37, 0.25, 0.8051], ["Mg", "2a", 0, 0, 0], ["H", "4f", 0.3006, 0.5942, 0.3748], ["H", "4f", 0.4277, 0.0708, 0.3071], ["S", "2e", 0.8518, 0.25, 0.3072], ["O", "2e", 0.1123, 0.25, 0.4599], ["O", "2e", 0.6636, 0.25, 0.4077], ["O", "4f", 0.2019, 0.5825, 0.8245], ["O", "4f", 0.33, 0.5441, 0.2595], ["F", "2e", 0.118, 0.25, 0.9823]], "relaxed_in": "r²SCAN", "starting_structure": "a measured one from the Crystallography Open Database"}, "ground_state": {"method": "r²SCAN", "program": "dft", "energy_above_hull_meV_per_atom": 0, "magnetic_order": "none"}, "run_times": {"this_property": ["HSE06 single point (28 atoms, 12 k-points): 13 s on 16 vCPUs (AMD EPYC).", "HSE06 DFPT permittivity and Born charges with their ground state (28 atoms, 12 k-points, further k-points of its own for the field's response): 57 s on 16 vCPUs (AMD EPYC).", "Together these used 19 vCPU-minutes."]}}